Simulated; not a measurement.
{"formula": "CuAl5S8", "space_group": "F-43m", "property": "effective masses", "method": {"name": "r²SCAN without spin–orbit coupling or phonons, as the bare bands' conductivity masses, averaged over each edge's carriers at 300 K", "program": "The DFT code and BoltzTraP2 26.3.1", "known_error": "In our tests against HSE06 with spin–orbit coupling, r²SCAN's mean masses were 8% off for the electrons of 12 semiconductors and 13% off for the holes of nine, which were mostly too light."}, "notes": ["The distance to the next band is the least at one k-point, among the states within 0.1 eV of the edge.", "Coordinates of k are in the reciprocal axes of the conventional cell.", "The remaining notes are on the crystal's structure and ground state.", "r²SCAN puts Cu's and Ag's filled d levels too high, so such a compound's gap is typically 0.6 to 1.1 eV too narrow, and can close."], "structure": {"cell": {"a": 9.956}, "sites": [["Cu", "4a", 0, 0, 0], ["Al", "4c", 0.25, 0.25, 0.25], ["Al", "16e", 0.6317, 0.6317, 0.6317], ["S", "16e", 0.3832, 0.3832, 0.3832], ["S", "16e", 0.8683, 0.8683, 0.8683]], "relaxed_in": "r²SCAN", "starting_structure": "a calculated one from the Materials Project"}, "values": {"electron_mass_mₑ": 0.54, "electron_density_of_states_mass_mₑ": 1.1, "effective_density_of_conduction_states_at_300_K_per_cm3": 3e+19, "conduction_bottom_at": "Γ", "distance_to_the_next_conduction_band_eV": 0.0, "hole_mass_mₑ": 1.7, "hole_density_of_states_mass_mₑ": 8.6, "effective_density_of_valence_states_at_300_K_per_cm3": 6.3e+20, "valence_top_at": "near k = (0.33, 0.33, 0)", "distance_to_the_next_valence_band_eV": 0.0}, "ground_state": {"method": "r²SCAN", "program": "dft", "energy_above_hull_meV_per_atom": 0, "magnetic_order": "none"}, "notes_on_the_results": {"notes": ["Three bands meet at the conduction bottom."]}, "run_times": {"this_property": ["r²SCAN single point with band energies, 2 runs (14 atoms, 4×4×4 k-mesh): 5 s (bands at 1 k-point) and 7 s (bands at 16 k-points) on 4 vCPUs (AMD EPYC).", "r²SCAN single point with band energies, 5 runs (14 atoms, 4×4×4 k-mesh): from 9 s (bands at 80 k-points) to 17 s (bands at 320 k-points) on 16 vCPUs (AMD EPYC), summing to 67 s.", "BoltzTraP2, band interpolation and Boltzmann transport (14 atoms, 7 bands, 459 irreducible k-points): 10 s on 4 vCPUs (Intel Xeon).", "Together these used 19 vCPU-minutes."]}}